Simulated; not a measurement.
{"formula": "CoSn4", "space_group": "P3_121", "property": "relaxed structure and formation energy", "method": {"name": "r²SCAN", "program": "dft", "known_error": "On alloys and other crystals with few anions or none in our tests, it missed measured formation enthalpies by 0.05 eV per atom and volumes by 1.5% on average. Its competing phases and elements may have used any of our builds. Put on one zero, their energies agreed within 0.13 meV per atom in nine of ten, but about one magnetic run in fifty ended in another state."}, "notes": ["A learned potential took the relaxation's first steps, and DFT finished it. No distortion of lower symmetry was looked for, except any that an order of spins or orbitals brings, so the crystal may be unstable against one.", "The values with spin–orbit coupling rest on a further run, with no atom moved. All the others leave it out.", "The hull is built from a list of measured and predicted phases of these elements, in the same method. Most of those were relaxed by a learned potential and then loosely by DFT, which in a few left the potential's cell as it was.", "In our tests the cohesive energies of 22 transition metals missed by 0.4 eV per atom on average, and a compound carries its elements' errors in proportion.", "The states at the Fermi level are averaged over about 0.1 eV.", "A label such as Sn1 counts that element's sites, in the structure's order.", "The formation energy is relative to ferromagnetic fcc Co (lower in r²SCAN than its usual form) and grey Sn.", "r²SCAN puts the magnetic metals Cr, Fe and Co too low in energy beside many of their compounds, so one that has been made can seem unstable, most of all where that element is among its competing phases. In our tests, the formation energies of CoSb, Co₂P, Zr₂Co, HfCo₂, FeGe, FeSi and Cr₃Si lay about 0.1 to 0.2 eV per atom above measured ones, but those of Pt's alloys with Cr or Fe (CrPt₃, FePt, FePt₃ and Fe₃Pt) lay about as far below. r²SCAN puts grey tin, the reference for Sn, about 0.1 eV per atom too far below white tin, the metal (against the real difference in Mehl et al., arXiv:2010.07168). So a metal's formation energy can be about 0.1 eV too high for each Sn atom, as our fit to measured intermetallics also finds, with a wide scatter. That changes its energy above the hull only where elemental Sn is a competing phase."], "values": {"formation_energy_eV_per_atom": 0.105, "energy_above_hull_meV_per_atom": 105, "cohesive_energy_eV_per_atom": 3.45, "band_gap_eV": 0.0, "states_at_fermi_level_per_eV_per_atom": 0.34, "unenhanced_sommerfeld_coefficient_mJ_per_K2_per_mol_of_atoms": 0.81, "density_g_per_cm3": 7.97, "volume_Å3_per_atom": 22.23, "magnetic_order": "none", "formation_energy_with_spin_orbit_eV_per_atom": 0.108, "band_gap_with_spin_orbit_eV": 0.0, "states_at_fermi_level_with_spin_orbit_per_eV_per_atom": 0.35, "dimensions_of_bonding": 3, "is_polar": false, "nearest_neighbours_Å": {"Co–Sn": 2.65}, "neighbours": {"Co": "8 Sn at 2.65 to 2.81 Å [distorted triangular dodecahedron]", "Sn1": "2 Co at 2.81 Å and 10 Sn (7 at 2.99 to 3.22 and 3 at 3.63 to 3.70 Å)", "Sn2": "2 Co at 2.71 Å (116° apart) and 8 Sn (5 at 3.03 to 3.14 and 3 at 3.63 to 3.70 Å)", "Sn3": "2 Co at 2.65 and 2.67 Å (135° apart) and 7 Sn at 3.03 to 3.29 Å"}, "lowest_mixture_of_other_formulas": [{"formula": "Sn", "share_of_atoms": 0.8}, {"formula": "Co", "share_of_atoms": 0.2}], "energy_above_that_mixture_meV_per_atom": 105}, "structure": {"cell": {"a": 6.728, "c": 8.508}, "sites": [["Co", "3a", 0.3123, 0, "1/3"], ["Sn", "3b", 0.0812, 0, "5/6"], ["Sn", "3b", 0.6311, 0, "5/6"], ["Sn", "6c", 0.2453, 0.5021, 0.9232]], "relaxed_in": "r²SCAN", "before_relaxation": {"source": "a guess, made by putting other elements into another crystal's structure, and relaxing or resizing it with learned potentials", "space_group": "P3_121", "cell": {"a": 6.72, "c": 8.538}, "sites": [["Co", "3a", 0.3109, 0, "1/3"], ["Sn", "3b", 0.0833, 0, "5/6"], ["Sn", "3b", 0.6346, 0, "5/6"], ["Sn", "6c", 0.244, 0.5032, 0.9251]]}}, "notes_on_the_results": {"notes": ["Another structure of this formula, one built by analogy with a form of RhSn₄, in space group I4_1/acd, lies 18 meV per atom below the crystal. That structure has a formation energy of 0.087 eV per atom and 22.2 Å³ per atom, and is listed with 20 atoms in its primitive cell. On its own mesh of k-points, that structure's gap is zero in r²SCAN.", "The relaxed crystal is itself among the listed phases, one built by analogy with a form of RhSn₄.", "No lower state came from starting with parallel or opposed spins."]}, "run_times": {"relaxation_and_ground_state": ["The learned potential PET-OMat, first guess at the structure, which DFT may not use (15 atoms): 8 s on 4 vCPUs (Intel Xeon).", "r²SCAN single point, 6 runs (15 atoms): from 14 s (108 k-points, light settings) to 43 s (108 k-points, spin-polarised, light settings) on 4 vCPUs (AMD EPYC), summing to 3.0 min.", "r²SCAN single point, 6 runs: from 13 s (15 atoms, 288 k-points) to 46 s (30 atoms, 72 k-points, spin-polarised, light settings) on 16 vCPUs (AMD EPYC), summing to 3.2 min.", "r²SCAN relaxation (15 atoms, 144 k-points, 6 steps): 17 s on 16 vCPUs (AMD EPYC).", "r²SCAN single point with band energies (15 atoms, 144 k-points, bands at 104 k-points): 23 s on 16 vCPUs (AMD EPYC).", "r²SCAN single point with density of states (15 atoms, 72 k-points, 576-point k-mesh for the density of states): 16 s on 16 vCPUs (AMD EPYC).", "r²SCAN+SOC single point with density of states (15 atoms, 72 k-points, 576-point k-mesh for the density of states): 54 s on 16 vCPUs (AMD EPYC).", "Together these used 93 vCPU-minutes."]}}